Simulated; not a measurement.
{"formula": "Cu2CdGeTe2Se2", "space_group": "C2", "property": "point defect", "of": {"defect": "Mg on Cu's site"}, "method": {"name": "HSE06 supercell at one k-point, with the atoms held where r²SCAN+rVV10 left them after a search in PBEsol, and corrected for its size", "program": "VASP 6.6.1, with our DFT code for the band gap and the permittivities, and pydefect 0.10.1 for the correction"}, "notes": ["Charges from +1 to −1 were calculated, in a supercell of 48 atoms whose images lie 11.0 Å apart. There, at one mean-value k-point, away from Γ, VASP relaxed eight defect structures with PBEsol, and then, with r²SCAN+rVV10, the best at each charge that the defect held. A relaxation stops, often at its first step in the second functional, once it is predicted to gain under 4 meV more in the first or 8 meV in the second, and that gain is counted. One that runs out of steps may have up to 50 meV left. The size correction (after Kumagai and Oba) uses a static permittivity of 12.5 to 13.6 by axis, from our DFT code's perturbation theory with r²SCAN. That functional gives this crystal a direct gap of only 0.20 eV, so the permittivity is a rough one, from a coarse k-mesh that avoids the points of high symmetry.", "A shallow level's depth isn't the hybrid's own, since the model takes its mass and permittivity from the study in r²SCAN.", "The remaining notes are on the crystal's structure and ground state.", "The ground state's two gaps alone don't show whether spin–orbit coupling has inverted the bands.", "r²SCAN+rVV10 puts Cu's and Ag's filled d levels too high, so such a compound's gap is typically 0.6 to 1.1 eV too narrow, and can close."], "caution": "Some of these results are doubtful; see the notes after them.", "structure": {"cell": {"a": 12.835, "b": 5.953, "c": 5.943, "beta": 116.65}, "sites": [["Cu", "4c", 0.2498, 0, 0.2764], ["Cd", "2a", 0, 0.4912, 0], ["Ge", "2b", 0, 0.0285, 0.5], ["Te", "4c", 0.1401, 0.7749, 0.8708], ["Se", "4c", 0.1336, 0.2421, 0.3976]], "relaxed_in": "r²SCAN+rVV10", "starting_structure": "a calculated one from the Open Quantum Materials Database"}, "values": {"host_band_gap_eV": 0.79, "stable_charges": [1, 0], "transition_levels": [{"charges": "+1/0", "above_valence_band_eV": 0.79, "below_conduction_band_eV": 0.0, "kind": "shallow donor"}]}, "ground_state": {"method": "r²SCAN+rVV10", "program": "our DFT code", "energy_above_hull_meV_per_atom": 21, "magnetic_order": "none"}, "notes_on_the_results": {"notes": ["VASP then ran HSE06 on two of the defect's structures and on the perfect cell, with the atoms held. Those are the states that were stable in r²SCAN or might become so, and the hybrid hasn't tested any other charge. The valence-band top is the perfect cell's highest level, moved by r²SCAN's step from its k-point to the true top, and the gap of 0.8 eV is HSE06's by our DFT code. These values leave out spin–orbit coupling, which narrows the ground state's gap by 0.07 eV.", "As the Fermi level rises through the gap, the defect's charge goes from +1 to 0. (+1/0) is shallow: no deeper state of its electron was found, and a hydrogen-like model with a calculated band mass of 0.09 free-electron masses binds it by under 0.01 eV. No negative state was found to be stable in the gap.", "Counting from the valence-band top, the study from r²SCAN+rVV10's energies, in the same gap, has (+1/0) shallow, under 0.01 eV from the conduction-band bottom by a hydrogen-like model.", "At a charge of +1, it has 2 Se at 2.54 Å and 2 Te at 2.74 Å, where Cu had 2 Se at 2.40 Å and 2 Te at 2.56 Å.", "In HSE06 some of the charge is in a band at a charge of 0, so that state is left out.", "At a charge of −1 the extra electrons spread widely from each of the search's usual starting structures that settled in PBEsol, whose conduction band lies too low. So three distorted starting structures were relaxed again at a k-point where that band lies 0.06 eV higher. None gave a settled structure with those electrons localised in the gap. A DX centre isn't ruled out.", "These further numbers aren't settled. A state at a charge of 0 isn't counted, since some of the charge is in a band. If it is counted, then by HSE06's own states, at +1 and 0, (+1/0) lies 0.54 eV inside the conduction band. The energy of so spread an electron depends on the cell. At its one k-point, the perfect crystal's lowest empty level lies 0.78 eV above the conduction-band bottom, and the electron gains up to 0.11 eV by exchange with itself.", "With so narrow a gap in r²SCAN the bands are far from parabolic, so the band mass is rough, and so is a shallow level's depth. Only the nearest neighbours are listed, so longer bonds may be left out."], "on_the_method": {"known_error": "Twenty donors' levels were 0.13 eV from measured ones on average, but the eight deeper than 0.1 eV were 0.3 off and the worst 1.2."}}, "run_times": {"this_property": ["Our DFT code, r²SCAN single point, 2 runs (8 atoms): 12 s (48 k-points) and 20 s (200 k-points) on 4 vCPUs (AMD EPYC).", "Our DFT code, r²SCAN single point with band energies (8 atoms, 135 k-points, bands at 179 k-points): 12 s on 16 vCPUs (Intel Xeon).", "Our DFT code, r²SCAN single point with band energies (8 atoms, 135 k-points, bands at 5 k-points): 14 s on 4 vCPUs (AMD EPYC).", "Our DFT code, HSE06 single point with band energies, 2 runs (8 atoms, 75 k-points): 2.1 min (bands at 1 k-point) and 2.5 min (bands at 5 k-points) on 16 vCPUs (AMD EPYC).", "Our DFT code, HSE06 single point (8 atoms, 75 k-points): 99 s on 16 vCPUs (AMD EPYC).", "Our DFT code, r²SCAN single point with band energies (8 atoms, 5×5×5 k-mesh, bands at 4 k-points): 20 s on 4 vCPUs (AMD EPYC).", "Our DFT code, r²SCAN DFPT permittivity and Born charges with their ground state (8 atoms, 42 k-points): 3.2 min on 16 vCPUs (AMD EPYC).", "Our DFT code, r²SCAN DFPT Γ-point phonons with their ground state (8 atoms, 42 k-points): 15 min on 16 vCPUs (AMD EPYC).", "pydefect, finite-size charge corrections, 9 runs: 1 to 3 s each on 4 vCPUs (AMD EPYC), summing to 19 s.", "Its runs, timed or not, include those on the perfect crystal, and the semilocal search for the defect's structures."]}}